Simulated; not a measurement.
{"formula": "Cs2I4O11", "space_group": "P2_1/c", "property": "Bader charges", "method": {"name": "r²SCAN, with Bader's analysis of the density", "program": "our DFT code", "known_error": "In our tests on over 100 crystals, our DFT code's and VASP's mean charges of an element differed by 0.01 e in the median, and by about 0.3 e at most, in perchlorates, where our DFT code's match a calculation with all the electrons."}, "notes": ["A Bader charge is not an oxidation state: in a salt it's usually smaller, and in an alloy it also counts how the atoms share the space.", "Our own script averages the atoms' charges, and gives any maximum of the density on a bond between two like atoms of a non-metal or metalloid to those atoms.", "The values leave out spin–orbit coupling.", "The remaining notes are on the crystal's structure and ground state.", "The gap in r²SCAN is typically 20 to 30% too narrow, by our tests."], "structure": {"cell": {"a": 12.818, "b": 7.474, "c": 16.241, "beta": 121.85}, "sites": [["Cs", "4e", 0.1247, 0.2459, 0.0606], ["Cs", "4e", 0.37, 0.2474, 0.4288], ["I", "4e", 0.009, 0.5166, 0.2343], ["I", "4e", 0.2324, 0.7207, 0.731], ["I", "4e", 0.27, 0.7232, 0.4953], ["I", "4e", 0.4929, 0.037, 0.738], ["O", "4e", 0.0613, 0.7455, 0.7202], ["O", "4e", 0.0776, 0.5317, 0.8936], ["O", "4e", 0.1074, 0.1147, 0.2501], ["O", "4e", 0.1583, 0.6781, 0.6033], ["O", "4e", 0.1635, 0.548, 0.4208], ["O", "4e", 0.2371, 0.5387, 0.2347], ["O", "4e", 0.3286, 0.7066, 0.9201], ["O", "4e", 0.3867, 0.1142, 0.2433], ["O", "4e", 0.3975, 0.0349, 0.6078], ["O", "4e", 0.3979, 0.5791, 0.5774], ["O", "4e", 0.4109, 0.7452, 0.7521]], "relaxed_in": "r²SCAN", "starting_structure": "a measured one from the Crystallography Open Database"}, "values": {"mean_charges_e": {"Cs": 0.92, "I": 2.68, "O": -1.14}, "mean_basin_volumes_Å3": {"Cs": 38.3, "I": 16.0, "O": 17.2}}, "ground_state": {"method": "r²SCAN", "program": "our DFT code", "energy_above_hull_meV_per_atom": 0, "magnetic_order": "none"}, "run_times": {"this_property": ["Our DFT code, r²SCAN single point with Bader charges (68 atoms, 32 k-points): 59 s on 16 vCPUs (AMD EPYC)."]}}